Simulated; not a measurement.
{"formula": "PbVF7", "space_group": "P-1", "property": "relaxed structure and formation energy", "method": {"name": "r²SCAN+rVV10", "program": "dft", "known_error": "On crystals of molecules or chains in our tests, it missed measured formation enthalpies by 0.07 eV per atom and volumes by 3% on average; but in 131 F-rich crystals, r²SCAN+rVV10, mostly without a U, made every volume smaller than the measured one, by 6% on average. Its competing phases and elements may have used any of our builds. Put on one zero, their energies agreed within 0.13 meV per atom in nine of ten, but about one magnetic run in fifty ended in another state."}, "notes": ["DFT took every step of the relaxation. No distortion of lower symmetry was looked for, except any that an order of spins or orbitals brings, so the crystal may be unstable against one.", "The values with spin–orbit coupling rest on a further run, with no atom moved. All the others leave it out. In our tests on four compounds of Pb, formation energies lay 0.12 eV per atom below measured enthalpies on average without the coupling, and 0.03 below with it.", "The hull is built from a list of measured and predicted phases of these elements, in the same method. Most of those were relaxed by a learned potential and then loosely by DFT, which in a few left the potential's cell as it was.", "In our tests the cohesive energies of 22 transition metals missed by 0.4 eV per atom on average, and a compound carries its elements' errors in proportion.", "Without spin–orbit coupling, which lowers free atoms of Tl, Pb, Bi and Po, the cohesive energy is too high.", "A label such as F1 counts that element's sites, in the structure's order.", "The formation energy is relative to fcc Pb, bcc V and F₂ molecules.", "The gap of a halide in r²SCAN+rVV10 is typically 25 to 35% too narrow, by our tests."], "caution": "Some of these results are doubtful; see the notes after them.", "values": {"formation_energy_eV_per_atom": -2.889, "energy_above_hull_meV_per_atom": 0, "cohesive_energy_eV_per_atom": 4.47, "band_gap_eV": 2.2, "gap_is_direct": false, "least_direct_gap_eV": 2.24, "density_g_per_cm3": 5.67, "volume_Å3_per_atom": 12.73, "magnetic_order": "none", "formation_energy_with_spin_orbit_eV_per_atom": -2.847, "band_gap_with_spin_orbit_eV": 2.23, "least_direct_gap_with_spin_orbit_eV": 2.27, "dimensions_of_bonding": 1, "is_polar": false, "nearest_neighbours_Å": {"V–F": 1.76, "Pb–F": 2.29}, "neighbours": {"Pb": "7 F at 2.29 to 2.86 Å [3 more F at 2.97 to 3.05 Å]", "V": "6 F at 1.76 to 1.81 Å [VF₆ octahedron]", "F1 and F6": "1 V at 1.77 to 1.78 Å", "F2, F3, F5 and F7": "1 V at 1.76 to 1.81 Å and 1 Pb at 2.59 to 2.86 Å (V–F–Pb 129 to 151°)", "F4": "3 Pb (1 at 2.29, 1 at 2.42 and 1 at 2.52 Å)"}, "shortest_distances_of_other_pairs_Å": {"Pb–V": 3.85, "Pb–Pb": 3.86}, "lowest_mixture_of_other_formulas": [{"formula": "VF5", "space_group": "Pnma", "share_of_atoms": 0.513, "formation_energy_eV_per_atom": -2.949, "structure_is_from": "the Materials Project"}, {"formula": "Pb2VF8", "space_group": "C2/m", "share_of_atoms": 0.282, "formation_energy_eV_per_atom": -2.876, "structure_is_from": "Alexandria"}, {"formula": "Pb7F17", "space_group": "P1", "share_of_atoms": 0.205, "formation_energy_eV_per_atom": -2.491, "structure_is_by_analogy": true}], "energy_above_that_mixture_meV_per_atom": -54}, "structure": {"cell": {"a": 4.618, "b": 7.221, "c": 7.334, "alpha": 105.88, "beta": 102.43, "gamma": 90.64}, "sites": [["Pb", "2i", 0.1633, 0.3564, 0.2866], ["V", "2i", 0.3518, 0.1822, 0.7831], ["F", "2i", 0.0661, 0.0576, 0.8388], ["F", "2i", 0.1235, 0.1858, 0.554], ["F", "2i", 0.2078, 0.4066, 0.8938], ["F", "2i", 0.2816, 0.571, 0.5909], ["F", "2i", 0.3606, 0.6864, 0.2689], ["F", "2i", 0.418, 0.7992, 0.9836], ["F", "2i", 0.5135, 0.039, 0.3216]], "relaxed_in": "r²SCAN+rVV10", "before_relaxation": {"source": "a guess, made by putting other elements into another crystal's structure, and relaxing or resizing it with learned potentials", "space_group": "P-1", "cell": {"a": 4.704, "b": 7.206, "c": 7.564, "alpha": 104.13, "beta": 99.86, "gamma": 91.3}, "sites": [["Pb", "2i", 0.1737, 0.3567, 0.3017], ["V", "2i", 0.3564, 0.1878, 0.79], ["F", "2i", 0.0678, 0.0528, 0.8333], ["F", "2i", 0.1551, 0.1902, 0.5639], ["F", "2i", 0.2048, 0.4097, 0.884], ["F", "2i", 0.2777, 0.5832, 0.5839], ["F", "2i", 0.3488, 0.6756, 0.2542], ["F", "2i", 0.4502, 0.7978, 0.9823], ["F", "2i", 0.4897, 0.027, 0.3074]]}}, "notes_on_the_results": {"notes": ["Through its 7 F, Pb shares edges with 2 Pb, and corners with 2 Pb and 4 V. Through its 6 F, V shares corners with 4 Pb.", "The strongest bonds, judged by their lengths, form chains, and the shortest contact between those is F–F at 2.74 Å.", "Started from a learned potential's guess instead, DFT relaxes the crystal into another form, which isn't clearly lower.", "Learned potentials relaxed some other structures of this formula and put them higher, and DFT didn't calculate them, so one may still be lower.", "No moments survive from a start with parallel spins.", "The band gap is indirect, from the zone-boundary point k = (0, 0.5, −0.5) to the zone-boundary point k = (0.5, 0, −0.5). The least direct gap lies at a point near k = (0.02, 0.46, −0.29). Here k is in the reciprocal axes of the conventional cell."]}, "run_times": {"relaxation_and_ground_state": ["The learned potential PET-OMat, first guess at the structure, which DFT may not use (18 atoms): 17 s on 4 vCPUs (Intel Xeon).", "r²SCAN+rVV10 single point, 2 runs (18 atoms, spin-polarised): 11 s (45 k-points) and 13 s (36 k-points) on 16 vCPUs (Intel Xeon).", "r²SCAN+rVV10 single point (18 atoms, 36 k-points): 17 s on 4 vCPUs (Intel Xeon).", "r²SCAN+rVV10 relaxation, 5 runs (18 atoms): from 15 s (30 k-points, 7 steps) to 27 s (160 k-points, 2 steps) on 16 vCPUs (Intel Xeon), summing to 1.8 min.", "r²SCAN+rVV10 single point with band energies, 3 runs (18 atoms, 45 k-points): from 6 s (bands at 15 k-points) to 18 s (bands at 171 k-points) on 16 vCPUs (Intel Xeon), summing to 31 s.", "r²SCAN+rVV10+SOC single point with band energies (18 atoms, 36 k-points, bands at 13 k-points): 22 s on 16 vCPUs (Intel Xeon).", "Together these used 51 vCPU-minutes."]}}